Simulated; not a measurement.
{"formula": "VSe3", "space_group": "P2_1/m", "property": "Raman spectrum", "method": {"name": "harmonic modes at Γ, from force constants by displacements in r²SCAN+rVV10", "program": "The DFT code, with our own scripts for the modes and their symmetries", "known_error": "In our tests on 8 metals, half of 23 measured Raman lines were met within 2.1%, but three were 13 to 15% off."}, "notes": ["Only a few kinds of bond are examined in naming a mode's motion, so it may also stretch others.", "The lines' areas aren't calculated.", "The magnetic order has less symmetry than the atoms, and the modes are averaged over its domains, so any splitting that it causes is left out.", "Scattering by magnons is left out.", "The k-points can move a metal's low modes far: in our tests a denser mesh raised one by half in one metal, and made a large imaginary one real in another.", "The remaining notes are on the crystal's structure and ground state.", "A non-collinear magnetic order, of which none was calculated, may be lower.", "Without a U, r²SCAN+rVV10 can turn an insulating sulfide or selenide with moments into a metal, as r²SCAN did GaV₄S₈ in our tests, though most such metals had no gap in HSE06 either.", "r²SCAN+rVV10 can give a metal moments that are too large, or that the real one lacks, and can choose the wrong order."], "caution": "Some of these results are doubtful; see the notes after them.", "values": {"lines_allowed_by_symmetry": 24, "strongest_line_cm-1": null, "strongest_line_percent_of_area": null, "strongest_line_efficiency_1e-9_per_cm_per_sr": null, "total_efficiency_1e-9_per_cm_per_sr": null, "lines": [{"frequency_cm-1": 35, "symmetry": "Ag", "kinetic_energy_and_motion": "Se 86%"}, {"frequency_cm-1": 40, "symmetry": "Bg", "kinetic_energy_and_motion": "Se 78%, V 22%"}, {"frequency_cm-1": 60, "symmetry": "Bg", "kinetic_energy_and_motion": "Se 93%"}, {"frequency_cm-1": 65, "symmetry": "Ag", "kinetic_energy_and_motion": "Se 94%"}, {"frequency_cm-1": 79, "symmetry": "Ag", "kinetic_energy_and_motion": "Se 93%"}, {"frequency_cm-1": 81, "symmetry": "Bg", "kinetic_energy_and_motion": "Se 93%"}, {"frequency_cm-1": 87, "symmetry": "Ag", "kinetic_energy_and_motion": "Se 86%"}, {"frequency_cm-1": 100, "symmetry": "Ag", "kinetic_energy_and_motion": "Se 88%"}, {"frequency_cm-1": 101, "symmetry": "Bg", "kinetic_energy_and_motion": "Se 99%"}, {"frequency_cm-1": 110, "symmetry": "Ag", "kinetic_energy_and_motion": "Se 88%"}, {"frequency_cm-1": 134, "symmetry": "Bg", "kinetic_energy_and_motion": "Se 99%"}, {"frequency_cm-1": 142, "symmetry": "Ag", "kinetic_energy_and_motion": "Se 98%"}, {"frequency_cm-1": 153, "symmetry": "Bg", "kinetic_energy_and_motion": "Se 99%"}, {"frequency_cm-1": 166, "symmetry": "Ag", "kinetic_energy_and_motion": "Se 97%"}, {"frequency_cm-1": 178, "symmetry": "Ag", "kinetic_energy_and_motion": "Se 97%"}, {"frequency_cm-1": 192, "symmetry": "Ag", "kinetic_energy_and_motion": "Se 84%, V 16%"}, {"frequency_cm-1": 219, "symmetry": "Bg", "kinetic_energy_and_motion": "V 76%, Se 24%"}, {"frequency_cm-1": 246, "symmetry": "Ag", "kinetic_energy_and_motion": "V 66%, Se 34%"}, {"frequency_cm-1": 250, "symmetry": "Ag", "kinetic_energy_and_motion": "Se 56%, V 44%"}, {"frequency_cm-1": 272, "symmetry": "Ag", "kinetic_energy_and_motion": "V 81%, Se 19%"}, {"frequency_cm-1": 278, "symmetry": "Bg", "kinetic_energy_and_motion": "V 86%"}, {"frequency_cm-1": 281, "symmetry": "Ag", "kinetic_energy_and_motion": "V 63%, Se 37%"}, {"frequency_cm-1": 318, "symmetry": "Ag", "kinetic_energy_and_motion": "Se 67%, V 33%; stretches Se–Se"}, {"frequency_cm-1": 338, "symmetry": "Ag", "kinetic_energy_and_motion": "Se 76%, V 24%; stretches Se–Se"}], "optical_modes_by_where_symmetry_allows_them": {"Raman": "16Ag + 8Bg", "infrared": "7Au + 14Bu"}}, "structure": {"cell": {"a": 10.049, "b": 3.452, "c": 10.523, "beta": 107.21}, "sites": [["V", "2e", 0.0192, 0.25, 0.3222], ["V", "2e", 0.3596, 0.25, 0.7689], ["Se", "2e", 0.1209, 0.25, 0.5908], ["Se", "2e", 0.4434, 0.25, 0.1359], ["Se", "2e", 0.5494, 0.25, 0.3656], ["Se", "2e", 0.7718, 0.25, 0.1417], ["Se", "2e", 0.7829, 0.25, 0.6432], ["Se", "2e", 0.9445, 0.25, 0.8483]], "relaxed_in": "r²SCAN+rVV10", "starting_structure": "a guess, made by putting other elements into another crystal's structure, and relaxing or resizing it with learned potentials"}, "ground_state": {"method": "r²SCAN+rVV10", "program": "dft", "energy_above_hull_meV_per_atom": 48, "magnetic_order": "antiferromagnetic"}, "notes_on_the_results": {"notes": ["In r²SCAN+rVV10 the crystal has no gap, so any laser would be in resonance.", "A separate calculation of its harmonic spectrum, by frozen waves, found no imaginary mode at its own wavevectors.", "The remaining notes are on the crystal's structure and ground state.", "In its magnetic order, a distortion shifts atoms by up to 0.01 Å, which is averaged out in the structure that is given."]}, "run_times": {"this_property": ["r²SCAN+rVV10 finite-difference Γ-point phonons with their ground state (32 atoms, 128 k-points, spin-polarised): 19 h on 16 vCPUs (Intel Xeon)."]}}